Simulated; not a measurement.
{"formula": "Sc2HfRu3Ge3", "space_group": "Amm2", "property": "electric field gradients and quadrupole couplings", "method": {"name": "r²SCAN", "program": "dft", "known_error": "In our tests on 74 crystals, none a known magnet or with a U, 83 quadrupole couplings lay typically 10% from the measured ones, but small ones can be far off, and in four salts with nearly degenerate d orbitals Fe's Mössbauer splittings were mostly 1.6 to 3 times too large."}, "notes": ["The gradients are for atoms at rest. Vzz is the tensor's principal value of largest size. A coupling is the size of eQVzz/h, for the isotope's tabulated quadrupole moment Q (Stone, IAEA, INDC(NDS)-0833, 2021). A site's number counts its element's sites in the structure's order.", "Spin–orbit coupling is left out, which can move the gradients at and beside Hf. In our tests it moved some heavy elements' by next to nothing, and Bi's in Bi₂Se₃ by over half.", "The gradients are those of the magnetic state, whose order, uneven filling of the orbitals or slight distortion can give a site a gradient or an asymmetry that the structure's symmetry forbids. Where it makes a site's atoms differ, the largest is given. An NQR line leaves out the hyperfine field of that order, which would split it."], "caution": "The crystal's structure or ground state is in some doubt; see the notes after the results.", "values": {"sites": {"Sc": {"Vzz_1e21_V_per_m2": -1.17, "asymmetry": 0.53, "Vzz_axis": "towards a neighbouring Ge", "isotope": "45Sc", "quadrupole_coupling_size_MHz": 6.22, "highest_NQR_line_MHz": 1.29}, "Hf": {"Vzz_1e21_V_per_m2": -6.61, "asymmetry": 0.37, "isotope": "177Hf", "quadrupole_coupling_size_MHz": 539, "highest_NQR_line_MHz": 114}, "Ru1": {"Vzz_1e21_V_per_m2": 7.51, "asymmetry": 0.36, "isotope": "101Ru", "quadrupole_coupling_size_MHz": 83.5, "highest_NQR_line_MHz": 24.4}, "Ru2": {"Vzz_1e21_V_per_m2": 7.66, "asymmetry": 0.27, "isotope": "101Ru", "quadrupole_coupling_size_MHz": 85.2, "highest_NQR_line_MHz": 25.2}, "Ge1": {"Vzz_1e21_V_per_m2": -2.17, "asymmetry": 0.17, "isotope": "73Ge", "quadrupole_coupling_size_MHz": 10.3, "highest_NQR_line_MHz": 1.71}, "Ge2": {"Vzz_1e21_V_per_m2": 1.82, "asymmetry": 0.66, "isotope": "73Ge", "quadrupole_coupling_size_MHz": 8.62, "highest_NQR_line_MHz": 1.38}}}, "structure": {"cell": {"a": 3.554, "b": 11.89, "c": 6.885}, "sites": [["Sc", "4d", 0, 0.2031, 0], ["Hf", "2a", 0, 0, 0.3917], ["Ru", "2b", 0.5, 0, 0.0481], ["Ru", "4e", 0.5, 0.1228, 0.668], ["Ge", "2a", 0, 0, 0.7992], ["Ge", "4e", 0.5, 0.1683, 0.2952]], "relaxed_in": "r²SCAN", "starting_structure": "a calculated one from the Open Quantum Materials Database"}, "ground_state": {"method": "r²SCAN", "program": "dft", "energy_above_hull_meV_per_atom": 0, "magnetic_order": "ferrimagnetic", "kind_of_order_is_decided_in_this_method": false}, "notes_on_the_results": {"notes": ["At Hf, Ru1, Ru2, Ge1 and Ge2, a coarser mesh of k-points may change the gradient by up to a quarter, or by 0.04 × 10²¹ V/m² where it is small.", "The remaining notes are on the crystal's structure and ground state.", "The magnetic order is undecided, since the lowest states are too close to rank with confidence. DFT often gives a metal weak moments that the real one lacks, so this one's may not be real."]}, "run_times": {"this_property": ["r²SCAN single point with electric field gradients, 2 runs (9 atoms, spin-polarised): 1.9 min (1,296 k-points) and 3.3 min (2,688 k-points) on 16 vCPUs (AMD EPYC)."]}}